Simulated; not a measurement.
{"formula": "SrCaF4", "space_group": "P4/mmm", "property": "elastic stiffness", "method": {"name": "r²SCAN, from the stresses under strains of about 1% with the atoms relaxed, at 0 K", "program": "dft", "known_error": "In our tests of r²SCAN on semiconductors and insulators without moments, the bulk modulus was typically 6% from the measured one (167 crystals), and the shear modulus 4%, mostly too high (57)."}, "notes": ["The constants are the independent ones, in Voigt's notation, with x along a and y in the plane of a and b.", "The first three moduli are a polycrystal's, as Hill's means of Reuss's and Voigt's bounds, and they give the sound speeds and the Debye temperature. The hydrostatic bulk modulus is a single crystal's, in the limit of zero pressure. The minimum conductivity is Cahill's estimate of what vibrations alone would carry in the same solid fully disordered, at high temperature, and isn't the crystal's.", "An elastically stable crystal can still have unstable vibrations.", "The remaining notes are on the crystal's structure and ground state.", "The gap of a halide in r²SCAN is typically 25 to 35% too narrow, by our tests."], "values": {"bulk_modulus_GPa": 81.0, "shear_modulus_GPa": 38.4, "young_modulus_GPa": 99.5, "poisson_ratio": 0.3, "elastically_stable": true, "elastic_constants_GPa": {"C11": 130, "C12": 61.6, "C13": 48.9, "C33": 151, "C44": 31.8, "C66": 49.0}, "density_g_per_cm3": 3.81, "hydrostatic_bulk_modulus_GPa": 81.0, "bulk_modulus_bounds_GPa": [81.0, 81.0], "shear_modulus_bounds_GPa": [37.6, 39.2], "universal_anisotropy_index": 0.22, "bulk_over_shear_modulus": 2.11, "young_moduli_along_x_y_z_GPa": [95.3, 95.3, 126], "linear_compressibilities_along_x_y_z_per_TPa": [4.24, 4.24, 3.89], "longitudinal_sound_speed_km_per_s": 5.89, "transverse_sound_speed_km_per_s": 3.17, "mean_sound_speed_km_per_s": 3.54, "debye_temperature_K": 430, "minimum_lattice_thermal_conductivity_W_per_m_K": 1.1}, "measured": ["Measured on Ca0.5Sr0.5F2 (alloy, Fm-3m): Debye temperature 346 K (diffraction, X-ray Debye-Waller factor)."], "structure": {"cell": {"a": 3.964, "c": 5.647}, "sites": [["Sr", "1a", 0, 0, 0], ["Ca", "1d", 0.5, 0.5, 0.5], ["F", "4i", 0, 0.5, 0.2626]], "relaxed_in": "r²SCAN", "starting_structure": "a calculated one from the Open Quantum Materials Database"}, "ground_state": {"method": "r²SCAN", "program": "dft", "energy_above_hull_meV_per_atom": 16, "magnetic_order": "none"}, "run_times": {"this_property": ["r²SCAN relaxation in a fixed cell for the elastic constants, 4 runs (6 atoms, 192 k-points, 3 steps): 22 to 29 s each on 4 vCPUs (Intel Xeon), summing to 1.7 min."]}}